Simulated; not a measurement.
{"formula": "BaYAgSeS2", "space_group": "Cmcm", "property": "relaxed structure and formation energy", "method": {"name": "r²SCAN+rVV10", "program": "dft", "known_error": "On compounds with a large volume per atom in our tests, it missed measured formation enthalpies by 0.06 eV per atom and volumes by 1.7% on average. Its competing phases and elements may have used any of our builds. Put on one zero, their energies agreed within 0.13 meV per atom in nine of ten, but about one magnetic run in fifty ended in another state."}, "notes": ["A learned potential took the relaxation's first steps, and DFT finished it. No distortion of lower symmetry was looked for, except any that an order of spins or orbitals brings, so the crystal may be unstable against one.", "The hull is built from a list of measured and predicted phases of these elements, in the same method. Most of those were relaxed by a learned potential and then loosely by DFT, which in a few left the potential's cell as it was.", "In our tests the cohesive energies of 22 transition metals missed by 0.4 eV per atom on average, and a compound carries its elements' errors in proportion.", "Our list of phases has no other structure of this formula, so none was compared.", "r²SCAN+rVV10 puts Cu's and Ag's filled d levels too high, so such a compound's gap is typically 0.6 to 1.1 eV too narrow, and can close."], "caution": "Some of these results are doubtful; see the notes after them.", "values": {"formation_energy_eV_per_atom": -1.861, "energy_above_hull_meV_per_atom": 40, "cohesive_energy_eV_per_atom": 4.96, "band_gap_eV": 1.8, "gap_is_direct": false, "least_direct_gap_eV": 1.99, "density_g_per_cm3": 5.24, "volume_Å3_per_atom": 25.22, "magnetic_order": "none", "dimensions_of_bonding": 3, "is_polar": false, "nearest_neighbours_Å": {"Ag–S": 2.5, "Ag–Se": 2.62, "Y–S": 2.81, "Ba–Se": 3.18}, "neighbours": {"Ag": "2 S at 2.50 Å, 2 Se at 2.62 Å and 4 Y at 3.38 Å [AgS₂Se₂ tetrahedron, angles 104 to 113°]", "Ba": "2 Se at 3.18 Å, 6 S (4 at 3.32 and 2 at 3.64 Å) and 2 Ag at 3.58 Å", "Y": "4 S at 2.81 Å, 2 Se at 2.88 Å and 4 Ag at 3.38 Å [YS₄Se₂ octahedron, angles 85 to 95°]", "Se": "2 Ag at 2.62 Å, 2 Y at 2.88 Å and 2 Ba at 3.18 Å", "S": "1 Ag at 2.50 Å, 2 Y at 2.81 Å and 3 Ba (2 at 3.32 and 1 at 3.64 Å)"}, "lowest_mixture_of_other_formulas": [{"formula": "BaY2S4", "space_group": "Pnma", "share_of_atoms": 0.583, "formation_energy_eV_per_atom": -2.511, "structure_is_from": "the Materials Project"}, {"formula": "BaAg2Se2", "space_group": "Pnma", "share_of_atoms": 0.417, "formation_energy_eV_per_atom": -1.047, "structure_is_by_analogy": true}], "energy_above_that_mixture_meV_per_atom": 40}, "structure": {"cell": {"a": 4.138, "b": 13.875, "c": 10.542}, "sites": [["Ag", "4c", 0, 0.4679, 0.25], ["Ba", "4c", 0, 0.7575, 0.25], ["Y", "4a", 0, 0, 0], ["Se", "4c", 0, 0.0836, 0.25], ["S", "8f", 0, 0.3688, 0.0524]], "relaxed_in": "r²SCAN+rVV10", "before_relaxation": {"source": "a calculated one from the Open Quantum Materials Database", "space_group": "Cmcm", "cell": {"a": 4.167, "b": 14.117, "c": 10.665}, "sites": [["Ag", "4c", 0, 0.4691, 0.25], ["Ba", "4c", 0, 0.7595, 0.25], ["Y", "4a", 0, 0, 0], ["Se", "4c", 0, 0.0852, 0.25], ["S", "8f", 0, 0.3708, 0.0536]]}}, "notes_on_the_results": {"notes": ["In a separate calculation of its elastic constants at 0 K, a strain lowered the structure's energy, so it came out mechanically unstable. These values are for it undistorted.", "Through its 2 Se and 2 S, Ag shares edges with 3 Ba and 4 Y, and corners with 2 Ag (Ag–Se–Ag 104°) and 4 Ba. Through its 2 Se and 6 S, Ba shares faces with 2 Ba, edges with 3 Ag, 4 Ba and 6 Y, and corners with 4 Ag and 4 Y. Through its 2 Se and 4 S, Y shares edges with 4 Ag, 6 Ba and 2 Y, and corners with 4 Ba and 2 Y (Y–Se–Y 132°).", "The formation energy is relative to fcc Ag, bcc Ba, hcp Y (ferromagnetic in r²SCAN+rVV10, unlike the real metal; the moments lower that metal by about 40 meV per Y atom), trigonal Se and orthorhombic S₈.", "No moments survive from a start with parallel spins.", "The band gap is indirect, from Γ to the zone-boundary point k = (0, 1, 0). The least direct gap lies at the zone-boundary point k = (0, 1, 0). Here k is in the reciprocal axes of the conventional cell."]}, "run_times": {"relaxation_and_ground_state": ["The learned potential PET-MAD, first guess at the structure, which DFT may not use (12 atoms): 12 s on 4 vCPUs (Intel Xeon).", "r²SCAN+rVV10 single point, 2 runs (12 atoms): 19 s (144 k-points) and 24 s (48 k-points, spin-polarised) on 4 vCPUs (AMD EPYC).", "r²SCAN+rVV10 relaxation (12 atoms, 48 k-points, 6 steps): 12 s on 16 vCPUs (AMD EPYC).", "r²SCAN+rVV10 single point with band energies (12 atoms, 48 k-points, bands at 52 k-points): 8 s on 16 vCPUs (AMD EPYC).", "r²SCAN+rVV10 single point with band energies (12 atoms, 48 k-points, bands at 8 k-points): 11 s on 4 vCPUs (AMD EPYC).", "Together these used 9.7 vCPU-minutes."]}}